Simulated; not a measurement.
{"material": "amorphous Si₃₇Te₃₉Se₂₄", "family": "selector and phase-change alloys", "design": {"base": "Te", "second": "Si", "second_percent": 37, "third": "Se", "third_percent": 24, "fourth": null, "fourth_percent": 0}, "nominal_atomic_percent": {"Se": 24.0, "Si": 37.0, "Te": 39.0}, "method": "One cell of this glass, which learned potentials quenched from the melt and DFT then relaxed. One cell's values scatter about the glass's. The melts were cooled under a load, which was chosen to bring six trial glasses near their measured densities. So fast a quench leaves more disorder than a real glass has, and the composition may really crystallise or unmix. VASP then calculated the cells in r²SCAN+rVV10 at one k-point, without spin. A cell counts as relaxed if no force is over 0.15 eV/Å. A learned potential proposes how the ions follow a strain or a field, and directions in which it slides are pinned. That can leave one cell's modulus a fifth too high. The moduli are Voigt's averages, an upper bound. Neighbours are counted within 0.4 Å of the sum of their covalent radii but not across four-membered rings, and their means are over the atoms. The mean bond length averages each kind of bond's median. The formation energy is from the elements' crystals and molecules, whose runs had their own cutoff and k-meshes, with no correction. The electrons' responses are plain r²SCAN's. The spectrum is of independent electrons on a finer mesh, with the empty bands raised by HSE06's shift. Tauc's line is fitted where α is 100,000 to 400,000 per cm. The index is at 1550 nm, from that spectrum alone. The index leaves out the defects' absorption, below the Tauc gap or under 0.25 eV in r²SCAN. A nearly gapless cell's index can be a fifth from the others'.", "check_against_measurements": {"summary": "Against measurements on chalcogenide films and glasses, this method's mean error, and its root-mean-square error in a change, were: density 3% low and 4% (32 cases, and 1 with no value); Young's modulus 14% low and 20% (32 cases); index 7% high and 11% (18 cases); dielectric constant κ 4% high and 24% (8 cases, and 2 with no value); Tauc gap 22% low and 29% (27 cases). Over amorphous materials of all sorts, they were 1% high and 2% for 50 bond lengths, and 1% high and 13% for 53 coordination numbers. Between like materials the Tauc gap did no better than predicting no change. There were too few cases to judge dielectric constant κ. No formation energy or thermal conductivity was compared.", "properties": {"density": {"bar": "met", "least_change_taken_as_resolved": "10%"}, "Young's modulus": {"bar": "missed, with an error in a change of 20%, against a bar of 13% and 44% for predicting no change", "least_change_taken_as_resolved": "22%"}, "refractive index": {"bar": "missed, with an error in a change of 11%, against a bar of 3.5% and 22% for predicting no change", "least_change_taken_as_resolved": "13%"}, "mean bond length": {"bar": "missed, with an error in a change of 2.7% among films, against a bar of 2% and 22% for predicting no change", "least_change_taken_as_resolved": "4%"}, "mean coordination number": {"bar": "missed, with an error in a change of 13% (15% among films), against a bar of 10% and 69% for predicting no change", "least_change_taken_as_resolved": "17%"}}, "failed": {"Tauc gap, between like materials": "an error in a change of 29%, against a bar of 9% and 24% for predicting no change"}}, "atoms_in_the_cell": {"Se": 24, "Si": 37, "Te": 39}, "density_g_per_cm3": 3.884, "youngs_modulus_gpa": 15.899, "mean_coordination": 2.74, "mean_bond_length_angstrom": 2.435, "formation_energy_ev_per_atom": -0.117, "refractive_index": 2.585, "tauc_gap_ev": 1.475, "bulk_modulus_gpa": 11.798, "shear_modulus_gpa": 6.233, "hse06_gap_between_levels_at_gamma_ev": 0.57, "failures": ["It gave no response to a field. Its gap in r²SCAN is under 0.25 eV, which is too narrow for a finite field."], "structure_from_the_learned_potential": {"cubic_cell_side_angstrom": 15.069, "positions_angstrom": {"Se": [[10.088, 1.184, 2.618], [1.046, 2.249, 4.426], [10.573, 5.462, 10.491], [15.016, 6.922, 0.398], [7.747, 2.457, 15.037], [6.478, 1.682, 3.396], [11.838, 3.053, 8.2], [3.39, 7.222, 1.059], [9.586, 8.152, 8.368], [6.255, 5.316, 1.804], [12.765, 14.773, 8.885], [7.706, 9.877, 10.522], [0.441, 2.138, 7.914], [14.607, 8.219, 12.175], [9.737, 5.033, 2.021], [4.999, 7.684, 11.826], [1.39, 11.313, 13.189], [10.001, 12.121, 9.051], [0.61, 14.483, 0.359], [10.982, 12.496, 2.669], [4.184, 14.427, 14.097], [7.581, 13.366, 2.515], [13.315, 10.326, 0.038], [11.26, 6.006, 5.984]], "Si": [[14.889, 1.072, 5.947], [14.394, 10.315, 13.066], [14.778, 7.332, 6.395], [0.787, 13.549, 13.329], [8.319, 5.776, 13.468], [3.153, 1.914, 5.26], [11.535, 0.844, 7.334], [13.127, 6.239, 1.536], [13.117, 6.644, 4.849], [8.891, 11.516, 2.781], [12.934, 11.587, 11.766], [2.271, 9.613, 7.233], [2.816, 15.007, 0.773], [4.774, 5.507, 10.99], [14.844, 8.866, 9.963], [10.193, 8.034, 6.184], [8.583, 4.579, 11.371], [11.236, 3.315, 10.532], [2.061, 13.487, 7.185], [3.54, 9.441, 1.549], [3.521, 14.031, 10.429], [8.951, 11.736, 11.064], [6.081, 6.552, 13.463], [8.793, 10.313, 4.835], [9.861, 1.743, 0.397], [11.27, 5.376, 0.367], [4.244, 1.196, 3.279], [3.309, 0.413, 7.076], [5.645, 7.176, 0.597], [13.651, 1.801, 9.134], [8.722, 10.261, 8.51], [6.382, 9.372, 1.136], [2.636, 14.743, 12.455], [6.334, 2.041, 5.641], [14.597, 8.959, 1.35], [9.635, 14.154, 1.839], [8.033, 4.668, 0.508]], "Te": [[11.85, 3.07, 14.577], [6.845, 5.016, 9.593], [1.308, 13.253, 9.541], [3.67, 13.852, 2.838], [13.282, 10.806, 9.394], [15.039, 9.829, 6.202], [1.655, 6.152, 5.323], [7.277, 13.428, 11.93], [3.692, 7.819, 6.185], [3.579, 11.626, 6.45], [13.596, 2.841, 11.383], [5.296, 12.272, 10.246], [4.592, 3.779, 6.185], [2.241, 9.292, 9.725], [5.31, 9.79, 3.376], [8.582, 2.76, 6.49], [5.73, 14.874, 6.813], [13.554, 13.97, 12.382], [14.029, 6.762, 8.745], [3.219, 2.377, 1.305], [12.531, 1.33, 5.094], [3.984, 1.368, 9.475], [9.244, 2.087, 11.341], [1.349, 10.283, 2.476], [13.757, 4.689, 3.414], [9.177, 0.125, 7.329], [0.062, 13.654, 5.696], [11.234, 10.296, 5.68], [8.818, 9.875, 0.87], [2.197, 2.064, 11.58], [7.245, 11.127, 6.655], [12.514, 8.387, 2.907], [10.658, 11.113, 12.818], [4.748, 10.631, 14.731], [9.96, 14.527, 14.429], [8.376, 7.863, 4.483], [10.488, 7.124, 13.814], [2.771, 5.093, 9.707], [5.049, 4.257, 13.2]]}}, "structure_relaxed_by_dft": {"cubic_cell_side_angstrom": 15.011, "positions_angstrom": {"Se": [[10.016, 1.253, 2.638], [1.125, 2.246, 4.447], [10.58, 5.371, 10.501], [0.064, 6.815, 0.42], [7.771, 2.456, 14.86], [6.452, 1.881, 3.126], [11.803, 2.991, 8.166], [3.382, 7.232, 1.092], [9.667, 8.117, 8.44], [6.202, 5.263, 1.753], [12.749, 14.661, 8.805], [7.615, 9.841, 10.559], [0.488, 2.164, 7.936], [14.622, 8.106, 12.093], [9.686, 5.065, 1.934], [4.87, 7.71, 11.781], [1.401, 11.227, 13.074], [9.942, 12.072, 9.111], [0.566, 14.133, 0.475], [10.898, 12.499, 2.803], [4.081, 14.236, 14.053], [7.509, 13.362, 2.488], [13.252, 10.105, 0.006], [11.194, 5.972, 5.905]], "Si": [[14.902, 1.104, 5.978], [14.379, 10.207, 12.983], [14.737, 7.269, 6.313], [0.79, 13.474, 13.29], [8.211, 5.807, 13.348], [3.247, 1.844, 5.246], [11.493, 0.805, 7.292], [13.105, 6.192, 1.465], [13.078, 6.576, 4.792], [8.805, 11.52, 2.845], [12.876, 11.486, 11.721], [2.257, 9.595, 7.157], [2.733, 14.848, 0.779], [4.649, 5.55, 10.868], [14.842, 8.792, 9.9], [10.156, 8.004, 6.223], [8.514, 4.604, 11.294], [11.186, 3.199, 10.509], [2.194, 13.487, 7.179], [3.576, 9.456, 1.563], [3.433, 14.325, 10.452], [8.845, 11.705, 11.11], [5.98, 6.554, 13.367], [8.665, 10.289, 4.883], [9.86, 1.76, 0.397], [11.222, 5.407, 0.287], [4.232, 1.273, 3.171], [3.622, 0.351, 7.048], [5.634, 7.144, 0.574], [13.626, 1.759, 9.117], [8.704, 10.183, 8.586], [6.41, 9.294, 1.156], [2.507, 14.911, 12.517], [6.38, 1.988, 5.406], [14.644, 8.868, 1.323], [9.589, 14.149, 1.886], [7.982, 4.67, 0.42]], "Te": [[11.86, 3.08, 14.53], [6.819, 5.174, 9.527], [1.348, 13.268, 9.495], [3.713, 13.835, 2.857], [13.205, 10.67, 9.348], [14.955, 9.759, 6.153], [1.627, 6.203, 5.066], [7.186, 13.346, 12.067], [3.625, 7.7, 6.225], [3.534, 11.564, 6.264], [13.55, 2.673, 11.43], [5.067, 12.379, 10.463], [4.698, 3.731, 6.148], [2.262, 9.388, 9.654], [5.338, 9.761, 3.398], [8.57, 2.666, 6.44], [5.844, 14.594, 6.121], [13.503, 13.866, 12.278], [14.097, 6.663, 8.67], [3.077, 2.313, 1.167], [12.554, 1.298, 5.059], [3.979, 1.474, 9.266], [9.095, 2.08, 11.245], [1.362, 10.327, 2.406], [13.643, 4.591, 3.329], [9.115, 0.071, 7.276], [0.17, 13.643, 5.706], [11.117, 10.288, 5.659], [8.857, 9.8, 0.99], [1.822, 2.235, 12.545], [7.139, 10.987, 6.775], [12.516, 8.308, 2.873], [10.603, 11.065, 12.812], [4.827, 10.645, 14.707], [10.005, 14.467, 14.418], [8.286, 7.808, 4.575], [10.375, 7.155, 13.71], [2.654, 5.206, 9.613], [4.97, 4.246, 13.078]]}}, "run_times": ["melt and quench on a learned NEP in LAMMPS, and an anneal on PET-MAD-S 1.6, 6 runs (100 atoms): 1,126 to 1,448 s each on 4 vCPUs (AMD EPYC).", "r²SCAN+rVV10 relaxation in VASP, 6 runs (100 atoms): 1,002 to 1,678 s each on 16 vCPUs (AMD EPYC).", "r²SCAN response to a field in VASP, 3 runs (100 atoms): 1,133 to 5,865 s each on 16 vCPUs (AMD EPYC, Intel Xeon).", "r²SCAN+rVV10 force constants in VASP, 3 runs (100 atoms): 659 to 737 s each on 16 vCPUs (AMD EPYC, Intel Xeon).", "r²SCAN+rVV10 elastic constants in VASP, 6 runs (100 atoms): 641 to 1,568 s each on 16 vCPUs (AMD EPYC, Intel Xeon).", "HSE06 levels in VASP, 4 runs (100 atoms): 188 to 323 s each on 16 vCPUs (AMD EPYC).", "r²SCAN optical spectrum in VASP, 4 runs (100 atoms): 420 to 650 s each on 16 vCPUs (AMD EPYC, Intel Xeon).", "r²SCAN response to a field in VASP, with no result: 107 s on 16 vCPUs (AMD EPYC)."]}